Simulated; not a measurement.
{"formula": "La2Pd4InAl3", "space_group": "P-4m2", "property": "relaxed structure and formation energy", "method": {"name": "r²SCAN", "program": "dft", "known_error": "On alloys and other crystals with few anions or none in our tests, it missed measured formation enthalpies by 0.05 eV per atom and volumes by 1.5% on average. Its competing phases and elements may have used any of our builds. Put on one zero, their energies agreed within 0.13 meV per atom in nine of ten, but about one magnetic run in fifty ended in another state."}, "notes": ["A learned potential took the relaxation's first steps, and DFT finished it. No distortion of lower symmetry was looked for, except any that an order of spins or orbitals brings, so the crystal may be unstable against one.", "The hull is built from a list of measured and predicted phases of these elements, in the same method. Most of those were relaxed by a learned potential and then loosely by DFT, which in a few left the potential's cell as it was.", "In our tests the cohesive energies of 22 transition metals missed by 0.4 eV per atom on average, and a compound carries its elements' errors in proportion.", "The states at the Fermi level are averaged over about 0.1 eV.", "A label such as Pd1 counts that element's sites, in the structure's order.", "Our list of phases has no other structure of this formula, so none was compared."], "structure": {"cell": {"a": 4.486, "c": 10.176}, "sites": [["La", "2g", 0, 0.5, 0.2426], ["Pd", "1a", 0, 0, 0], ["Pd", "1b", 0.5, 0.5, 0], ["Pd", "2g", 0, 0.5, 0.6428], ["In", "1c", 0.5, 0.5, 0.5], ["Al", "1d", 0, 0, 0.5], ["Al", "2g", 0, 0.5, 0.886]], "relaxed_in": "r²SCAN", "before_relaxation": {"source": "a calculated one from the Alexandria database", "space_group": "P-4m2", "cell": {"a": 4.535, "c": 10.101}, "sites": [["La", "2g", 0, 0.5, 0.2421], ["Pd", "1a", 0, 0, 0], ["Pd", "1b", 0.5, 0.5, 0], ["Pd", "2g", 0, 0.5, 0.6424], ["In", "1c", 0.5, 0.5, 0.5], ["Al", "1d", 0, 0, 0.5], ["Al", "2g", 0, 0.5, 0.8869]]}}, "values": {"formation_energy_eV_per_atom": -0.855, "energy_above_hull_meV_per_atom": 43, "cohesive_energy_eV_per_atom": 4.6, "band_gap_eV": 0.0, "states_at_fermi_level_per_eV_per_atom": 0.67, "unenhanced_sommerfeld_coefficient_mJ_per_K2_per_mol_of_atoms": 1.57, "density_g_per_cm3": 7.29, "volume_Å3_per_atom": 20.48, "magnetic_order": "none", "dimensions_of_bonding": 3, "is_polar": false, "nearest_neighbours_Å": {"Pd–Al": 2.47, "Pd–In": 2.67, "La–Pd": 3.34}, "neighbours": {"La": "8 Pd (4 at 3.34 and 4 at 3.38 Å), 7 Al (4 at 3.43, 2 at 3.45 and 1 at 3.63 Å) and 2 In at 3.45 Å", "Pd1 and Pd2": "4 Al at 2.53 Å, 4 Pd at 3.17 Å and 4 La at 3.34 Å", "Pd3": "3 Al (1 at 2.47 and 2 at 2.67 Å), 2 In at 2.67 Å and 4 La at 3.38 Å", "In": "4 Pd at 2.67 Å, 4 Al at 3.17 Å and 4 La at 3.45 Å [distorted cuboctahedron]", "Al1": "4 Pd at 2.67 Å, 4 In at 3.17 Å and 4 La at 3.45 Å [distorted cuboctahedron]", "Al2": "5 Pd (1 at 2.47 and 4 at 2.53 Å) and 5 La (4 at 3.43 and 1 at 3.63 Å)"}, "shortest_distances_of_other_pairs_Å": {"Al–Al": 3.93}, "lowest_mixture_of_other_formulas": [{"formula": "PdAl", "space_group": "P2_13", "share_of_atoms": 0.3, "formation_energy_eV_per_atom": -0.926, "structure_is_from": "the Materials Project"}, {"formula": "LaPd2Al3", "space_group": "P6/mmm", "share_of_atoms": 0.3, "formation_energy_eV_per_atom": -0.877, "structure_is_from": "the Materials Project"}, {"formula": "La2Pd2In", "space_group": "P4/mbm", "share_of_atoms": 0.25, "formation_energy_eV_per_atom": -0.896, "structure_is_from": "the Materials Project"}, {"formula": "LaPdIn", "space_group": "P-62m", "share_of_atoms": 0.15, "formation_energy_eV_per_atom": -0.886, "structure_is_from": "OQMD"}], "energy_above_that_mixture_meV_per_atom": 43}, "notes_on_the_results": {"notes": ["The formation energy is relative to double hcp La, fcc Pd (ferromagnetic in r²SCAN, unlike the real metal; the moments lower that metal by about 10 meV per Pd atom), tetragonal In and fcc Al.", "No lower state came from starting with parallel or opposed spins."]}, "run_times": {"relaxation_and_ground_state": ["The learned potential PET-MAD, first guess at the structure, which DFT may not use (10 atoms): 13 s on 4 vCPUs (AMD EPYC).", "r²SCAN single point, 8 runs (10 atoms): from 10 s (196 k-points, light settings) to 31 s (75 k-points, spin-polarised) on 4 vCPUs (AMD EPYC), summing to 2.9 min.", "r²SCAN single point, 4 runs (20 atoms, spin-polarised, light settings): from 17 s (98 k-points) to 40 s (96 k-points) on 16 vCPUs, summing to 96 s.", "r²SCAN relaxation, 2 runs (10 atoms, 5 steps): 11 s (196 k-points) and 18 s (432 k-points) on 16 vCPUs (AMD EPYC).", "r²SCAN single point with band energies (10 atoms, 216 k-points, bands at 115 k-points): 10 s on 16 vCPUs (AMD EPYC).", "Together these used 48 vCPU-minutes."]}}